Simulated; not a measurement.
{"formula": "La2Cu2In3", "space_group": "C2/m", "property": "plasma frequency and Fermi velocity", "method": {"name": "r²SCAN", "program": "The DFT code and BoltzTraP2 26.3.1", "known_error": "In our tests on 28 metals, its plasma frequencies missed the measured ones by 13% in the median and were mostly too high, most of all in the magnets Fe and FeSn, at 1.7 and 2.6 times the measured."}, "notes": ["BoltzTraP2 interpolated the bands from 845 irreducible k-points. The sums over the Fermi surface are at 300 K, without spin–orbit coupling. The plasma frequency is Drude's, unscreened. All electrons are taken to have one mean free path λ, which isn't calculated. Correlations that make electrons heavier are left out."], "structure": {"cell": {"a": 11.069, "b": 4.428, "c": 7.726, "beta": 118.65}, "sites": [["La", "4i", 0.3669, 0, 0.2175], ["Cu", "4i", 0.3515, 0, 0.8053], ["In", "2a", 0, 0, 0], ["In", "4i", 0.141, 0, 0.4446]], "relaxed_in": "r²SCAN", "starting_structure": "a calculated one from the Alexandria database"}, "values": {"plasma_frequency_eV": 3.04, "rms_fermi_velocity_1e5_m_per_s": 3.88, "resistivity_times_mean_free_path_1e-16_ohm_m2": 22.8, "lowest_plasma_frequency_eV": 2.77, "highest_plasma_frequency_eV": 3.22, "resistivity_times_mean_free_path_along_best_axis_1e-16_ohm_m2": 21.0, "resistivity_times_mean_free_path_along_worst_axis_1e-16_ohm_m2": 27.1}, "ground_state": {"method": "r²SCAN", "program": "dft", "energy_above_hull_meV_per_atom": 87, "magnetic_order": "none"}, "notes_on_the_results": {"notes": ["The plasma frequency is 3.22 eV at 10° from [101], 3.11 along b and 2.77 at 13° from [10−1], with a root mean square of 3.04. On their own k-mesh, these sums have 0.56 states per eV and atom at the Fermi level.", "The resistivity times λ is 21.0 × 10⁻¹⁶ Ω m² at 13° from [101], 21.2 along b and 27.1 at 10° from [10−1], with a harmonic mean of 22.8."]}, "run_times": {"this_property": ["r²SCAN single point with band energies, 5 runs (7 atoms, 288 k-points): from 11 s (bands at 357 k-points) to 37 s (bands at 128 k-points) on 16 vCPUs, summing to 1.8 min.", "BoltzTraP2, band interpolation and Boltzmann transport, 3 runs (7 atoms, 6 bands): from 4 s (128 irreducible k-points) to 9 s (845 irreducible k-points) on 4 vCPUs (AMD EPYC), summing to 17 s.", "Together these used 29 vCPU-minutes."]}}